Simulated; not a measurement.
{"formula": "Ba2HgNpS6", "space_group": "P2_1/c", "property": "relaxed structure and formation energy", "method": {"name": "r²SCAN+rVV10", "program": "dft", "known_error": "On compounds of Pa to Cm in our tests, with or without rVV10, it missed over 50 measured formation enthalpies by 0.07 to 0.08 eV per atom and 147 volumes by 2.2% on average."}, "notes": ["A learned potential took the relaxation's first steps, and DFT finished it. No distortion of lower symmetry was looked for, except any that an order of spins or orbitals brings, so the crystal may be unstable against one.", "The values with spin–orbit coupling rest on a further run, with no atom moved and the spins started along c. All the others leave it out. With Pa to Cm we haven't tested the coupling's effect on the formation energy against measurement, and it can differ much between functionals and between programs.", "The hull is built from a list of measured and predicted phases of these elements, in the same method. Most of those were relaxed by a learned potential and then loosely by DFT, which in a few left the potential's cell as it was.", "In our tests the cohesive energies of Th to Cm missed by up to 1 eV per atom.", "A label such as S1 counts that element's sites, in the structure's order.", "Our list of phases has no other structure of this formula, so none was compared.", "A partly filled 5f shell has several states in r²SCAN, and a calculation can end in one that is up to 0.1 eV per atom above the lowest, with another gap and another ranking of the magnetic orders.", "The moments on neptunium are the spins alone, without the orbital moment, which opposes the spin and is usually as large or larger. The real moments on neptunium, and their order, may be quite different, or they may vanish.", "Neptunium has no stable isotope, so this crystal is radioactive.", "r²SCAN+rVV10 can choose the wrong magnetic order, or give one to a crystal that really has none."], "values": {"formation_energy_eV_per_atom": -1.538, "energy_above_hull_meV_per_atom": 119, "cohesive_energy_eV_per_atom": 4.39, "band_gap_eV": 0.76, "gap_is_direct": false, "least_direct_gap_eV": 0.87, "density_g_per_cm3": 5.63, "volume_Å3_per_atom": 26.66, "magnetic_order": "antiferromagnetic", "kind_of_order_is_decided_in_this_method": true, "net_moment_μB_per_formula_unit": 0.0, "formation_energy_with_spin_orbit_eV_per_atom": -1.553, "band_gap_with_spin_orbit_eV": 0.75, "dimensions_of_bonding": 3, "is_polar": false, "nearest_neighbours_Å": {"Hg–S": 2.44, "Np–S": 2.51, "Ba–S": 3.13}, "neighbours": {"Ba": "8 S at 3.13 to 3.41 Å", "Hg": "6 S (2 at 2.44, 2 at 2.93 and 2 at 2.94 Å, the nearest two 180° apart)", "Np": "6 S (4 at 2.51 and 2 at 2.59 Å) [NpS₆ octahedron]", "S1": "1 Np at 2.51 Å, 1 Hg at 2.94 Å and 3 Ba (1 at 3.13, 1 at 3.33 and 1 at 3.38 Å)", "S2": "1 Np at 2.51 Å, 1 Hg at 2.93 Å and 3 Ba (1 at 3.22, 1 at 3.33 and 1 at 3.41 Å)", "S3": "1 Hg at 2.44 Å, 1 Np at 2.59 Å and 2 Ba at 3.15 and 3.19 Å"}, "lowest_mixture_of_other_formulas": [{"formula": "Ba2HgS5", "space_group": "Pnma", "share_of_atoms": 0.4, "formation_energy_eV_per_atom": -1.379, "structure_is_from": "the Materials Project"}, {"formula": "BaNp2S5", "space_group": "P2_1/c", "share_of_atoms": 0.4, "formation_energy_eV_per_atom": -2.062, "structure_is_by_analogy": true}, {"formula": "BaHgS2", "space_group": "Pmc2_1", "share_of_atoms": 0.2, "formation_energy_eV_per_atom": -1.403, "structure_is_from": "the Materials Project"}], "energy_above_that_mixture_meV_per_atom": 119}, "structure": {"cell": {"a": 7.217, "b": 7.661, "c": 11.976, "beta": 126.35}, "sites": [["Ba", "4e", 0.2298, 0.0756, 0.7495], ["Hg", "2a", 0, 0, 0], ["Np", "2d", 0.5, 0, 0.5], ["S", "4e", 0.1715, 0.1786, 0.4558], ["S", "4e", 0.276, 0.7241, 0.453], ["S", "4e", 0.3366, 0.0226, 0.2409]], "relaxed_in": "r²SCAN+rVV10", "before_relaxation": {"source": "a calculated one from the Alexandria database", "space_group": "P2_1/c", "cell": {"a": 7.364, "b": 7.94, "c": 12.013, "beta": 127.08}, "sites": [["Ba", "4e", 0.229, 0.0825, 0.7499], ["Hg", "2a", 0, 0, 0], ["Np", "2d", 0.5, 0, 0.5], ["S", "4e", 0.1718, 0.1681, 0.4527], ["S", "4e", 0.282, 0.7304, 0.4473], ["S", "4e", 0.3436, 0.0317, 0.2384]]}}, "notes_on_the_results": {"notes": ["Through its 8 S, Ba shares faces with 1 Hg and 1 Np, edges with 4 Ba, 2 Hg and 2 Np, and corners with 6 Ba, 1 Hg and 1 Np. Through its 6 S, Hg shares faces with 2 Ba, edges with 4 Ba, and corners with 2 Ba and 6 Np. Through its 6 S, Np shares faces with 2 Ba, edges with 4 Ba, and corners with 2 Ba and 6 Hg.", "The formation energy is relative to bcc Ba, solid Hg, α-Np and orthorhombic S₈.", "The band gap is indirect, from the zone-boundary point k = (0, 0, 0.5) to the zone-boundary point k = (0.5, 0.5, 0). The least direct gap lies at the zone-boundary point k = (0, 0, 0.5). r²SCAN puts the filled 5f levels of neptunium too high and the empty ones too low, so the real gap may be much wider than r²SCAN's. Here k is in the reciprocal axes of the conventional cell."]}, "run_times": {"relaxation_and_ground_state": ["The learned potential PET-OMat, first guess at the structure, which DFT may not use (20 atoms): 11 s on 4 vCPUs (AMD EPYC).", "r²SCAN+rVV10 single point, 18 runs (spin-polarised): from 35 s (20 atoms, 36 k-points, light settings) to 2.8 min (40 atoms, 15 k-points, light settings) on 16 vCPUs (Intel Xeon), summing to 26 min.", "r²SCAN+rVV10 single point (20 atoms, 24 k-points, light settings): 48 s on 4 vCPUs (Intel Xeon).", "r²SCAN+rVV10 relaxation (20 atoms, 36 k-points, spin-polarised, 9 steps): 5.5 min on 16 vCPUs (Intel Xeon).", "r²SCAN+rVV10 single point with band energies, 3 runs (20 atoms, spin-polarised): from 90 s (24 k-points, bands at 14 k-points) to 3.8 min (72 k-points, bands at 148 k-points) on 16 vCPUs (Intel Xeon), summing to 8.8 min.", "r²SCAN+rVV10+SOC single point with band energies (20 atoms, 24 k-points, bands at 14 k-points): 5.0 min on 16 vCPUs (Intel Xeon).", "Together these used 12 vCPU-hours."]}}